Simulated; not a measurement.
{"formula": "Sr2MnPd4As3", "space_group": "P-4m2", "property": "plasma frequency and Fermi velocity", "method": {"name": "r²SCAN", "program": "Our DFT code and BoltzTraP2 26.3.1", "known_error": "In our tests on 28 metals, its plasma frequencies missed the measured ones by 13% in the median and were mostly too high, most of all in the magnets Fe and FeSn, at 1.7 and 2.6 times the measured."}, "notes": ["BoltzTraP2 interpolated the bands from 360 irreducible k-points. The sums over the Fermi surface are at 300 K, without spin–orbit coupling. The plasma frequency is Drude's, unscreened. All electrons are taken to have one mean free path λ, which isn't calculated. Correlations that make electrons heavier are left out.", "These are the figures of the magnetic order that is given, and can change much with that order.", "The remaining notes are on the crystal's structure and ground state.", "r²SCAN can give a metal moments that are too large, or that the real one lacks, and can choose the wrong order."], "values": {"plasma_frequency_eV": 2.89, "rms_fermi_velocity_1e5_m_per_s": 3.63, "resistivity_times_mean_free_path_1e-16_ohm_m2": 23.1, "lowest_plasma_frequency_eV": 2.37, "highest_plasma_frequency_eV": 3.11, "resistivity_times_mean_free_path_along_best_axis_1e-16_ohm_m2": 19.6, "resistivity_times_mean_free_path_along_worst_axis_1e-16_ohm_m2": 35.6}, "structure": {"cell": {"a": 4.354, "c": 10.467}, "sites": [["Sr", "2g", 0, 0.5, 0.2577], ["Mn", "1a", 0, 0, 0], ["Pd", "1c", 0.5, 0.5, 0.5], ["Pd", "1d", 0, 0, 0.5], ["Pd", "2g", 0, 0.5, 0.8692], ["As", "1b", 0.5, 0.5, 0], ["As", "2g", 0, 0.5, 0.6303]], "relaxed_in": "r²SCAN", "starting_structure": "a calculated one from the Alexandria database"}, "ground_state": {"method": "r²SCAN", "program": "our DFT code", "energy_above_hull_meV_per_atom": 84, "magnetic_order": "antiferromagnetic"}, "repeats": [{"of": "a sum over the Fermi surface", "report": ["Fermi surface at 300 K, on the structure that our DFT code relaxed, by BoltzTraP2 on VASP's bands in r²SCAN without spin–orbit coupling.", "The plasma frequency is 3.17 eV in the ab plane and 2.39 along c, with a root mean square of 2.93. The root-mean-square velocity is 3.70 × 10⁵ m/s. On its own k-mesh and at 300 K, this sum has 0.48 states per eV and atom at the Fermi level.", "With one mean free path for all electrons, the resistivity times that path is 19.3 × 10⁻¹⁶ Ω m² in the ab plane and 35.2 along c, with a harmonic mean of 22.7.", "Each run chooses its own uniform k-mesh, which here has 10,584 points, so part of any difference from another run may be the mesh's."], "run_times": {"this_calculation": ["BoltzTraP2, band interpolation and Boltzmann transport, 5 runs (20 atoms, 18 bands): from 4 s (30 irreducible k-points) to 12 s (858 irreducible k-points) on 4 vCPUs (AMD EPYC), summing to 30 s."]}}], "notes_on_the_results": {"notes": ["The plasma frequency is 3.11 eV in the ab plane and 2.37 along c, with a root mean square of 2.89. On their own k-mesh, these sums have 0.48 states per eV and atom at the Fermi level.", "The resistivity times λ is 19.6 × 10⁻¹⁶ Ω m² in the ab plane and 35.6 along c, with a harmonic mean of 23.1."]}, "run_times": {"this_property": ["Our DFT code, r²SCAN single point with band energies, 8 runs (20 atoms, 216 k-points, spin-polarised): from 83 s (bands at 30 k-points) to 10 min (bands at 320 k-points) on 16 vCPUs (Intel Xeon), summing to 39 min.", "BoltzTraP2, band interpolation and Boltzmann transport, 4 runs (20 atoms, 18 bands): from 3 s (30 irreducible k-points) to 6 s (360 irreducible k-points) on 4 vCPUs (AMD EPYC), summing to 17 s.", "Together these used 10 vCPU-hours."]}}